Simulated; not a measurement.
{"formula": "LaIrP", "space_group": "P2_13", "property": "relaxed structure and formation energy", "method": {"name": "r²SCAN", "program": "our DFT code", "known_error": "On compounds other than oxides and halides in our tests, it missed measured formation enthalpies by 0.06 eV per atom and volumes by 1.6% on average. Its competing phases and elements may have used any of our builds. Put on one zero, their energies agreed within 0.13 meV per atom in nine of ten, but about one magnetic run in fifty ended in another state."}, "notes": ["A learned potential took the relaxation's first steps, and DFT finished it. No distortion of lower symmetry was looked for, except any that an order of spins or orbitals brings, so the crystal may be unstable against one.", "The values with spin–orbit coupling rest on a further run, with no atom moved. All the others leave it out. In our tests on six compounds, our DFT code and VASP differed by 0.01 eV per atom on average in the coupling's effect on the formation energy.", "The hull is built from a list of measured and predicted phases of these elements, in the same method. Most of those were relaxed by a learned potential and then loosely by DFT, which in a few left the potential's cell as it was.", "In our tests the cohesive energies of 22 transition metals missed by 0.4 eV per atom on average, and a compound carries its elements' errors in proportion.", "The states at the Fermi level are averaged over about 0.1 eV.", "The formation energy is relative to double hcp La, fcc Ir and black P (measured enthalpies usually start from red P or else from white P, which lies higher)."], "values": {"formation_energy_eV_per_atom": -1.361, "energy_above_hull_meV_per_atom": 0, "cohesive_energy_eV_per_atom": 6.17, "band_gap_eV": 0.0, "states_at_fermi_level_per_eV_per_atom": 0.43, "unenhanced_sommerfeld_coefficient_mJ_per_K2_per_mol_of_atoms": 1.01, "density_g_per_cm3": 9.57, "volume_Å3_per_atom": 20.94, "magnetic_order": "none", "formation_energy_with_spin_orbit_eV_per_atom": -1.35, "band_gap_with_spin_orbit_eV": 0.0, "states_at_fermi_level_with_spin_orbit_per_eV_per_atom": 0.41, "dimensions_of_bonding": 3, "is_polar": false, "nearest_neighbours_Å": {"Ir–P": 2.31, "La–P": 2.98}, "neighbours": {"La": "4 P (1 at 2.98 and 3 at 3.07 Å), 7 Ir (3 at 3.27, 3 at 3.44 and 1 at 3.49 Å) and 6 La at 3.89 Å [3 more P at 3.94 Å]", "Ir": "3 P at 2.31 Å and 7 La (3 at 3.27, 3 at 3.44 and 1 at 3.49 Å) [IrP₃ trigonal plane]", "P": "3 Ir at 2.31 Å and 4 La (1 at 2.98 and 3 at 3.07 Å)"}, "shortest_distances_of_other_pairs_Å": {"Ir–Ir": 3.94}, "lowest_mixture_of_other_formulas": [{"formula": "LaIr2P", "space_group": "P6_222", "share_of_atoms": 0.667, "formation_energy_eV_per_atom": -1.095, "structure_is_from": "our own calculations"}, {"formula": "LaP", "space_group": "Fm-3m", "share_of_atoms": 0.333, "formation_energy_eV_per_atom": -1.823, "structure_is_from": "the Materials Project"}], "energy_above_that_mixture_meV_per_atom": -24}, "measured": ["Measured on LaIrP (I41md): band gap 0 eV (a metal, no gap)."], "structure": {"cell": {"a": 6.31}, "sites": [["La", "4a", 0.0979, 0.0979, 0.0979], ["Ir", "4a", 0.4168, 0.4168, 0.4168], ["P", "4a", 0.8255, 0.8255, 0.8255]], "relaxed_in": "r²SCAN", "before_relaxation": {"source": "a calculated one from the Alexandria database", "space_group": "P2_13", "cell": {"a": 6.33}, "sites": [["La", "4a", 0.0955, 0.0955, 0.0955], ["Ir", "4a", 0.4178, 0.4178, 0.4178], ["P", "4a", 0.8233, 0.8233, 0.8233]]}}, "notes_on_the_results": {"notes": ["Through its 4 P, La shares edges with 3 Ir, and corners with 12 La (La–P–La 79 to 133°) and 6 Ir. Through its 3 P, Ir shares edges with 3 La, and corners with 6 La and 6 Ir (Ir–P–Ir 117°).", "Another structure of this formula, one from the Materials Project in space group I4_1md, lies 36 meV per atom above the crystal.", "The relaxed crystal is itself among the listed phases, one from Alexandria.", "No lower state came from starting with parallel or opposed spins."]}, "run_times": {"relaxation_and_ground_state": ["The learned potential PET-MAD, first guess at the structure, which DFT may not use (12 atoms): 12 s on 4 vCPUs (AMD EPYC).", "Our DFT code, r²SCAN single point, 6 runs (12 atoms): from 12 s (128 k-points, light settings) to 24 s (432 k-points) on 4 vCPUs (AMD EPYC), summing to 1.8 min.", "Our DFT code, r²SCAN single point, 5 runs (spin-polarised, light settings): from 14 s (12 atoms, 128 k-points) to 24 s (24 atoms, 64 k-points) on 16 vCPUs (AMD EPYC), summing to 1.7 min.", "Our DFT code, r²SCAN relaxation (12 atoms, 250 k-points, 6 steps): 16 s on 16 vCPUs (AMD EPYC).", "Our DFT code, r²SCAN single point with band energies (12 atoms, 250 k-points, bands at 60 k-points): 13 s on 16 vCPUs (AMD EPYC).", "Our DFT code, r²SCAN single point with density of states (12 atoms, 5×5×5 k-mesh, 10×10×10 k-mesh for the density of states): 12 s on 16 vCPUs (AMD EPYC).", "Our DFT code, r²SCAN+SOC single point with density of states (12 atoms, 5×5×5 k-mesh, 10×10×10 k-mesh for the density of states): 37 s on 16 vCPUs (AMD EPYC).", "Together these used 56 vCPU-minutes."]}}